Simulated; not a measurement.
{"formula": "CoInTaSe3", "space_group": "P2_1/m", "property": "electric field gradients and quadrupole couplings", "method": {"name": "r²SCAN", "program": "dft", "known_error": "In our tests on 74 crystals, none a known magnet or with a U, 83 quadrupole couplings lay typically 10% from the measured ones, but small ones can be far off, and in four salts with nearly degenerate d orbitals Fe's Mössbauer splittings were mostly 1.6 to 3 times too large."}, "notes": ["The gradients are for atoms at rest. Vzz is the tensor's principal value of largest size. A coupling is the size of eQVzz/h, for the isotope's tabulated quadrupole moment Q (Stone, IAEA, INDC(NDS)-0833, 2021). A site's number counts its element's sites in the structure's order.", "Spin–orbit coupling is left out, which can move the gradients at and beside In and Ta. In our tests it moved some heavy elements' by next to nothing, and Bi's in Bi₂Se₃ by over half.", "The gradients are those of the magnetic state, whose order, uneven filling of the orbitals or slight distortion can give a site a gradient or an asymmetry that the structure's symmetry forbids. Where it makes a site's atoms differ, the largest is given. An NQR line leaves out the hyperfine field of that order, which would split it.", "The remaining notes are on the crystal's structure and ground state.", "Without a U, r²SCAN can turn an insulating sulfide or selenide with moments into a metal, as r²SCAN did GaV₄S₈ in our tests, though most such metals had no gap in HSE06 either.", "r²SCAN can give a metal moments that are too large, or that the real one lacks, and can choose the wrong order.", "r²SCAN puts the magnetic metals Cr, Fe and Co too low in energy beside many of their compounds, so this crystal's energy above the hull may be too high."], "caution": "Some of these results are doubtful; see the notes after them.", "structure": {"cell": {"a": 8.251, "b": 3.582, "c": 9.915, "beta": 111.68}, "sites": [["Co", "2e", 0.0268, 0.25, 0.1094], ["In", "2e", 0.4679, 0.25, 0.7904], ["Ta", "2e", 0.9652, 0.25, 0.6833], ["Se", "2e", 0.1808, 0.25, 0.9413], ["Se", "2e", 0.2653, 0.25, 0.3346], ["Se", "2e", 0.833, 0.25, 0.3856]], "relaxed_in": "r²SCAN", "starting_structure": "a calculated one from the Alexandria database"}, "values": {"sites": {"Co": {"Vzz_1e21_V_per_m2": 5.04, "asymmetry": 0.86, "isotope": "59Co", "quadrupole_coupling_size_MHz": 51.2, "highest_NQR_line_MHz": 10.1}, "In": {"Vzz_1e21_V_per_m2": -4.06, "asymmetry": 0.97, "Vzz_axis": "at 37° to its shortest bond (to Se)", "isotope": "115In", "quadrupole_coupling_size_MHz": 75.9, "highest_NQR_line_MHz": 11.6}, "Ta": {"Vzz_1e21_V_per_m2": -9.29, "asymmetry": 0.41, "isotope": "181Ta", "quadrupole_coupling_size_MHz": 712, "highest_NQR_line_MHz": 150}, "Se1": {"Vzz_1e21_V_per_m2": -6.94, "asymmetry": 0.73}, "Se2": {"Vzz_1e21_V_per_m2": 6.6, "asymmetry": 0.04}, "Se3": {"Vzz_1e21_V_per_m2": 2.34, "asymmetry": 0.59}}}, "ground_state": {"method": "r²SCAN", "program": "dft", "energy_above_hull_meV_per_atom": 113, "magnetic_order": "ferromagnetic", "kind_of_order_is_decided_in_this_method": false}, "notes_on_the_results": {"notes": ["By Löwdin's projections, In's p orbital along the axis of Vzz holds 0.39 electrons, and the two across it 0.34 each on average. These counts move charge from anions to cations, so they compare only between sites with like neighbours, and to about 0.03 electron. In our tests an imbalance of under 0.2 electron followed the gradient poorly.", "At Co, Ta, Se1, Se2 and Se3, a coarser mesh of k-points may change the gradient by up to a quarter, or by 0.04 × 10²¹ V/m² where it is small.", "Where the asymmetry is near 1, Vzz's sign and axis say little.", "The remaining notes are on the crystal's structure and ground state.", "The magnetic order is undecided, since the lowest states are too close to rank with confidence."]}, "run_times": {"this_property": ["r²SCAN single point with electric field gradients, 2 runs (12 atoms, spin-polarised): 2.0 min (320 k-points) and 8.2 min (700 k-points) on 16 vCPUs (Intel Xeon).", "r²SCAN single point (12 atoms, 480 k-points, spin-polarised): 3.1 min on 16 vCPUs (Intel Xeon).", "Together these used 3.5 vCPU-hours."]}}